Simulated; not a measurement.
{"formula": "Ba3Cr2O8", "space_group": "C2", "property": "surface energy and band edges", "of": {"face": "(1 1 0)", "terminations": ["Ba, with O at 0.19 Å and 2 O at 0.30 Å beneath it as cut", "Ba, with Ba at 0.89 Å and O at 1.08 Å beneath it as cut"]}, "method": {"name": "r²SCAN+U (U = 1 eV on Cr) on a slab, with HSE06 for the band edges that are marked so", "program": "dft"}, "notes": ["The slab's two sides differ, so its energy and stress are their means, and any pair of numbers is in the order of the terminations.", "The slab is bare and stoichiometric. A learned potential (PET-OMat) chose its cut and starting positions, from which r²SCAN+U relaxed it, with its middle held.", "The remaining notes are on the crystal's structure and ground state.", "r²SCAN+U can choose the wrong magnetic order, or give one to a crystal that really has none.", "With a U, an order of the d orbitals can distort a crystal far more than it really does."], "caution": "Some of these results are doubtful; see the notes after them.", "structure": {"cell": {"a": 9.951, "b": 5.753, "c": 7.852, "beta": 114.84}, "sites": [["Ba", "2a", 0, 0, 0], ["Ba", "4c", 0.2057, 0.9774, 0.6177], ["Cr", "4c", 0.0932, 0.4773, 0.7795], ["O", "4c", 0.0115, 0.7212, 0.2986], ["O", "4c", 0.0169, 0.2391, 0.3078], ["O", "4c", 0.1706, 0.4458, 0.0142], ["O", "4c", 0.2263, 0.4838, 0.6964]], "relaxed_in": "r²SCAN+U (U = 1 eV on Cr)", "starting_structure": "a measured one from the Crystallography Open Database", "slab": {"atoms": 65, "thickness_A": 24.3, "surface_cell": {"a": 5.75, "b": 7.87, "gamma": 68.4}}}, "values": {"mean_surface_energy_J_per_m2": null, "ionisation_energy_eV": null, "electron_affinity_eV": null}, "ground_state": {"method": "r²SCAN+U", "program": "dft", "energy_above_hull_meV_per_atom": 0, "magnetic_order": "ferromagnetic"}, "notes_on_the_results": {"notes": ["The slab, or the cell that it's set against, may not have kept the crystal's state of spins and orbitals, since the slab has under a quarter of that cell's gap. So its figures are unreliable, and none is given as a value.", "The cut breaks 23.8 Ba–O (2.77 to 3.34 Å) bonds per nm², besides 4.8 Ba–O (3.59 Å) contacts, for the two new faces together.", "In the slab's middle, the orbitals that have a U started from the crystal's own filling. Near its faces they went on from a thinner slab's, which had started from that too. The free atoms were slightly shaken. Some or all of the outer Cr ions ended in another filling than the crystal's. The outer ions' other fillings weren't searched, and one may lie lower.", "The remaining notes are on the crystal's structure and ground state.", "The crystal's relaxation began in space group R-3m with 13 atoms in the primitive cell, and didn't keep that symmetry.", "In our tests on oxides of tetravalent or pentavalent Cr, so narrow a gap in r²SCAN with a U was typically a quarter of HSE06's. So it may be several times too narrow, though the only one that we could set against measurement was too wide."], "on_the_method": {"known_error": "None applies, since it gives no value."}}, "run_times": {"this_property": ["The learned potential PET-OMat, first guess at the structure, which DFT may not use (13 atoms): 11 s on 4 vCPUs (AMD EPYC).", "The learned potential PET-OMat, screening and relaxations of candidate slabs, 3 runs (at most 96 atoms): from 2.6 min (1 face) to 5.1 min (12 faces) on 16 vCPUs (AMD EPYC), summing to 10 min.", "r²SCAN+U relaxation in a fixed cell, 16 runs (spin-polarised): from 46 s (13 atoms, 140 k-points, 6 steps) to 17 min (78 atoms, 21 k-points, cell with vacuum, 8 steps) on 16 vCPUs (AMD EPYC), summing to 99 min.", "r²SCAN+U single point, 18 runs (spin-polarised): from 15 s (13 atoms, 5×5×5 k-mesh) to 27 min (130 atoms, 12 k-points, cell with vacuum) on 16 vCPUs, summing to 70 min.", "r²SCAN+U single point, 5 runs (spin-polarised, cell with vacuum): from 5.8 min to 14 min (both of those: 65 atoms, 70 k-points) on 32 vCPUs (AMD EPYC), summing to 46 min.", "r²SCAN+U single point with band energies (39 atoms, 25 k-points, bands at 38 k-points, spin-polarised, cell with vacuum): 3.5 min on 16 vCPUs (AMD EPYC).", "r²SCAN+U single point with band energies, 2 runs (13 atoms, bands at 1 k-point, spin-polarised): 20 s (45 k-points) and 39 s (100 k-points) on 4 vCPUs (AMD EPYC).", "r²SCAN+U single point with band energies, 2 runs (65 atoms, 70 k-points, bands at 29 k-points, spin-polarised, cell with vacuum): 7.0 to 7.2 min each on 32 vCPUs (AMD EPYC).", "HSE06 single point with band energies (13 atoms, 45 k-points, bands at 3 k-points, spin-polarised): 68 s on 16 vCPUs (AMD EPYC).", "HSE06 single point, 3 runs (spin-polarised, cell with vacuum): from 34 min (26 atoms, 9 k-points) to 2.2 h (39 atoms, 12 k-points) on 16 vCPUs (AMD EPYC), summing to 4.6 h.", "r²SCAN+U single point, unfinished (130 atoms, 35 k-points, spin-polarised, cell with vacuum): 18 min on 32 vCPUs (AMD EPYC).", "r²SCAN+U single point, with its SCF unconverged, 2 runs (130 atoms, 12 k-points, spin-polarised, cell with vacuum): 72 min to 2.4 h each on 32 vCPUs (AMD EPYC).", "r²SCAN+U single point, out of memory (130 atoms, 12 k-points, spin-polarised, cell with vacuum): 20 s on 32 vCPUs (AMD EPYC).", "Together these used 281 vCPU-hours.", "These runs were for 6 cuts of its faces together."]}}